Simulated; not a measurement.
{"formula": "Sc6Zn2CN", "space_group": "Fm-3m", "property": "magnetic ground state among collinear orders", "method": {"name": "r²SCAN", "program": "dft", "known_error": "On metals with no moment on V to Ni or in an f shell in our tests, it told rightly whether a magnet has a net moment or is an antiferromagnet in 4 of 7, gave moments to 7 of 18 that have no magnetic order, and made weak magnets' moments several times too large. Its competing phases and elements may have used any of our builds. Put on one zero, their energies agreed within 0.13 meV per atom in nine of ten, but about one magnetic run in fifty ended in another state."}, "notes": ["The moments are spins alone, and a site's is that within a sphere whose radius is about 0.4 of its atom's shortest bond."], "caution": "Some of these results are doubtful; see the notes after them.", "structure": {"cell": {"a": 8.882}, "sites": [["Sc", "24e", 0.2506, 0, 0], ["Zn", "8c", 0.25, 0.25, 0.25], ["C", "4a", 0, 0, 0], ["N", "4b", 0.5, 0.5, 0.5]], "relaxed_in": "r²SCAN", "starting_structure": "a calculated one from the Alexandria database"}, "values": {"magnetic_order": "ferromagnetic", "kind_of_order_is_decided_in_this_method": false, "net_moment_μB_per_formula_unit": 0.99, "magnetisation_T": 0.066, "site_moments_μB": {"Sc": 0.06, "Zn": 0.07}, "spin_polarisation_at_fermi_level_percent": -78, "list_of_orders": [{"order": "parallel spins", "energy_meV_per_magnetic_atom": 0}, {"order": "no moments", "energy_meV_per_magnetic_atom": 3.8}]}, "ground_state": {"method": "r²SCAN", "program": "dft", "energy_above_hull_meV_per_atom": 13}, "notes_on_the_results": {"notes": ["By their coarse meshes of k-points, the list's energies can be several meV off.", "The polarisation is averaged over about 0.1 eV, and is negative since it favours the minority spin.", "The magnetic order is undecided, since the lowest states are too close to rank with confidence. One of them has no moments, and the values are for another. The pairs that N bridges at over 140° are Sc–N–Sc at 4.43 Å (180°). DFT often gives a metal weak moments that the real one lacks, so this one's may not be real.", "This is the lowest state found from seven collinear starts. The list's distances and energies, per Sc or Zn atom, are from rougher runs with fewer k-points, on the structure relaxed from parallel spins. With the full k-points, and relaxed only where that promised a gain, the best other state lies 3.9 meV per Sc or Zn atom higher."]}}